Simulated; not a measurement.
{"formula": "NbNiCu", "space_group": "Imm2", "property": "orbital make-up of the electronic states", "method": {"name": "r²SCAN, with Löwdin's projections of the states", "program": "our DFT code", "known_error": "In our tests on 61 crystals, our DFT code and VASP agreed within 0.05 eV on a centre and 1 point on a share nine times in ten, but another choice of orbitals often changes a share by 10 to 60% of itself, and typically moves a centre by 0.1 eV, or by 0.3 for an early metal's d and 0.7 for a metal's p."}, "notes": ["Our DFT code projects the states on free atoms' orbitals, made orthogonal by Löwdin's method, and our own script averages over energy, so counts and shares are approximate.", "A shell's centre is the mean energy of the middle 80% of its filled states, over all its element's atoms, and its marks are the means around their 10% and 90% points. Its count includes its share of the bonds, so a formally empty shell has one too.", "Energies are from the Fermi level, and states are counted down to −12 eV, or −17 for Nb 4d. A shell may have gaps between its marks, so its centre is a mean and needn't be a level. Weight in a distant band can pull a mark far out, and the centre too.", "Densities of states are of both spins, and are converged to about 5%, except beside narrow peaks and in dips. Those at the Fermi level are averaged over about 0.1 eV, so beside a steep edge they take in its tail.", "The rest of the states lies in shells that aren't named, such as most elements' outer s, or in no orbital, as between the atoms. Most metals' empty p shells aren't projected on, so their neighbours' counts and shares take in part of that weight."], "values": {"filled_shells": {"Nb 4d": {"electrons_per_atom": 4.5, "centre_eV": -2.79, "lower_mark_eV": -5.2, "upper_mark_eV": -0.6}, "Ni 3d": {"electrons_per_atom": 8.8, "centre_eV": -2.14, "lower_mark_eV": -3.8, "upper_mark_eV": -1.1}, "Cu 3d": {"electrons_per_atom": 9.6, "centre_eV": -3.68, "lower_mark_eV": -4.7, "upper_mark_eV": -2.2}}, "states_at_the_fermi_level_per_eV_per_atom": 0.53, "mean_states_per_eV_per_atom_in_ranges_from_the_fermi_level": {"−1.5 to 0 eV": 0.88, "−0.3 to 0 eV": 0.57, "0 to 0.3 eV": 0.55, "0 to 1.5 eV": 0.72}, "shares_at_the_fermi_level_percent": {"Nb 4d": 47, "Ni 3d": 33, "Cu 3d": 6, "the rest": 14}, "states_at_the_fermi_level_per_eV_per_atom_of_its_element": {"Nb 4d": 0.75, "Ni 3d": 0.53, "Cu 3d": 0.091}}, "structure": {"cell": {"a": 2.692, "b": 3.697, "c": 7.96}, "sites": [["Nb", "2a", 0, 0, 0], ["Ni", "2a", 0, 0, 0.3288], ["Cu", "2a", 0, 0, 0.6752]], "relaxed_in": "r²SCAN", "starting_structure": "a calculated one from the Alexandria database"}, "ground_state": {"method": "r²SCAN", "program": "our DFT code", "energy_above_hull_meV_per_atom": 68, "magnetic_order": "none"}, "notes_on_the_results": {"notes": ["Within 1.5 eV of the Fermi level the density of states, per eV and atom and averaged over about 0.1 eV, is highest (2.25) at −1.45 eV. Within 1.5 eV of the Fermi level it is lowest (0.38) at +0.50 eV."]}, "run_times": {"this_property": ["Our DFT code, r²SCAN single point with density of states (3 atoms, 14×14×14 k-mesh, 26×26×26 k-mesh for the density of states): 40 s on 16 vCPUs (Intel Xeon)."]}}